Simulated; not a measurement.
{"formula": "Ni2Cu8Zn", "space_group": "C2/m", "property": "orbital make-up of the electronic states", "method": {"name": "r²SCAN, with Löwdin's projections of the states", "program": "our DFT code", "known_error": "In our tests on 61 crystals, our DFT code and VASP agreed within 0.05 eV on a centre and 1 point on a share nine times in ten, but another choice of orbitals often changes a share by 10 to 60% of itself, and typically moves a centre by 0.1 eV, or by 0.3 for an early metal's d and 0.7 for a metal's p."}, "notes": ["Our DFT code projects the states on free atoms' orbitals, made orthogonal by Löwdin's method, and our own script averages over energy, so counts and shares are approximate.", "A shell's centre is the mean energy of the middle 80% of its filled states, over all its element's atoms, and its marks are the means around their 10% and 90% points. Its count includes its share of the bonds, so a formally empty shell has one too.", "In our tests against measurement (in arXiv:1505.05245 and arXiv:2007.11150), r²SCAN put the d states of Zn and Cd 1.6 to 3.2 eV too high.", "Energies are from the Fermi level, and states are counted down to −12 eV, or −17 for Zn 3d. A shell may have gaps between its marks, so its centre is a mean and needn't be a level. Weight in a distant band can pull a mark far out, and the centre too.", "Densities of states are of both spins, and are converged to about 5%, except beside narrow peaks and in dips. Those at the Fermi level are averaged over about 0.1 eV, so beside a steep edge they take in its tail."], "caution": "Some of these results are doubtful; see the notes after them.", "structure": {"cell": {"a": 12.867, "b": 3.564, "c": 5.654, "beta": 105.55}, "sites": [["Ni", "4i", 0.364, 0, 0.8178], ["Cu", "4i", 0.0922, 0, 0.4549], ["Cu", "4i", 0.1837, 0, 0.9107], ["Cu", "4i", 0.2718, 0, 0.3638], ["Cu", "4i", 0.4536, 0, 0.2744], ["Zn", "2a", 0, 0, 0]], "relaxed_in": "r²SCAN", "starting_structure": "a calculated one from the Alexandria database"}, "values": {"filled_shells": {"Ni 3d": {"electrons_per_atom": 9.0, "centre_eV": -1.46, "lower_mark_eV": -3.6, "upper_mark_eV": -0.6}, "Cu 3d": {"electrons_per_atom": 9.8, "centre_eV": -3.09, "lower_mark_eV": -4.6, "upper_mark_eV": -1.7}, "Zn 3d": {"electrons_per_atom": 10.0, "centre_eV": -7.59, "lower_mark_eV": -7.7, "upper_mark_eV": -6.9}}, "states_at_the_fermi_level_per_eV_per_atom": 0.39, "mean_states_per_eV_per_atom_in_ranges_from_the_fermi_level": {"−1.5 to 0 eV": 1.15, "−0.3 to 0 eV": 0.41, "0 to 0.3 eV": 0.36, "0 to 1.5 eV": 0.31}, "shares_at_the_fermi_level_percent": {"Ni 3d": 34, "Cu 3d": 21, "the rest": 45}, "states_at_the_fermi_level_per_eV_per_atom_of_its_element": {"Ni 3d": 0.74, "Cu 3d": 0.11, "Zn 3d": 0.011}}, "ground_state": {"method": "r²SCAN", "program": "our DFT code", "energy_above_hull_meV_per_atom": 24, "magnetic_order": "none"}, "notes_on_the_results": {"notes": ["Within 1.5 eV of the Fermi level the density of states, per eV and atom and averaged over about 0.1 eV, is highest (2.38) at −0.90 eV. Within 1.5 eV of the Fermi level it is lowest (0.27) at the upper end of that range.", "The rest of the states lies in shells that aren't named, such as most elements' outer s, or in no orbital, as between the atoms. At the Fermi level it is so large that the named shells are a poor description. Most metals' empty p shells aren't projected on, so their neighbours' counts and shares take in part of that weight."]}, "run_times": {"this_property": ["Our DFT code, r²SCAN single point with density of states (11 atoms, 700 k-points, 4,332-point k-mesh for the density of states): 56 s on 16 vCPUs (AMD EPYC)."]}}